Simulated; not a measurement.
{"step": "Zn(C2H5)(acac)* → Zn(C2H5)* + acac*", "abbreviations": {"acac": "acetylacetonate, C5H7O2"}, "face": "Co(0001)", "about": "Part of a network of reactions for the thermal atomic layer deposition of Co on itself. The slab was cut from the crystal at rev-vdW-DF2's lattice (a = 2.478, c = 4.003 Å), and is 6.0 Å thick, with its lowest 50% of atoms held. It's a magnet in rev-vdW-DF2, with up to 1.7 μB on an atom, and the learned potentials that proposed its structures take no spin. In rev-vdW-DF2's tests of this slab with Cl, CO and an adatom, a finer k-mesh than the energies' moved an energy of adsorption by up to 0.02 eV (1.2%), a wider cell (where the site was the same) by 0.01 eV (0.7%), and more held layers by 0.02 eV (0.9%), where the percentages are of those energies' mean size. r²SCAN+rVV10 makes the clean slab a stronger magnet than rev-vdW-DF2 does (1.80 μB an atom against 1.67), and can stand apart on it: counted from CH₄ and H₂, it puts a C atom 0.67 eV higher, against at most 0.13 on the pure metals without spin.", "method": "Plane-wave PAW DFT in our DFT code. rev-vdW-DF2 made the structures and vibrations, from starts that learned potentials proposed, and r²SCAN+rVV10, optB88-vdW and RPBE are single points on those structures. optB88-vdW is close kin to rev-vdW-DF2, so their agreement shows little, and RPBE has no dispersion, so it binds large fragments too weakly. A star marks what is adsorbed. Each fragment is alone in its cell on a clean face, where a film that grows is crowded and rough. Energies are electronic, with no zero-point energy unless they say so. The slab is Co100, with its lowest 50 atoms held, in a cell of 1.33 nm² by 25 Å, with a dipole correction. Its k-mesh is 2×2 shifted for structures and 2×2 shifted for energies, which are extrapolated from a Gaussian smearing of 0.2 eV. Each energy had a search for lower electronic states. rev-vdW-DF2's also tested for a magnet, and the other methods have spin only where it found one. Wavenumbers are with the slab held still, so by the reduced mass the stretch of a bond to one of its atoms is too low, by up to about half where that atom is much the lighter. Reactants and products are each at their lowest found, and apart, from runs that aren't among those timed here. Free molecules and solids were relaxed in rev-vdW-DF2 too, in cells and meshes of their own, and each method has one cutoff for them and the slab. Atoms count as bonded within 1.22 times the sum of their covalent radii plus 0.1 Å, and hollows of different stacking aren't told apart.", "search": "The learned potential PET-MAD began 32 scans, and refined the lowest, which it also tried at 24 other places. Another learned potential climbed from 32 copies of the lowest tops. A second search began from a low pose of Zn(C2H5)(acac)* that DFT had relaxed. DFT tried 4 of the lowest paths, and a lower one may exist. Moves between sites and conformers are taken to be faster than the step. One calculator jumped between all these structures, which is the likely cause of any warning on its trajectory's energy.", "known_errors": ["Against 15 barriers of small molecules on Ru, Rh, Ir and NiAl, derived from measurements (three are those of functionals that match molecular beams, one of them RPBE), the mean absolute error was 0.41 eV (46% of the mean size) in rev-vdW-DF2, 0.50 (55%) in r²SCAN+rVV10, 0.35 (39%) in optB88-vdW and 0.16 (18%) in RPBE. On average rev-vdW-DF2 put the 7 from the gas 0.56 eV (77%) too low, the 5 splittings on the surface 0.29 eV (31%) too low and the 3 recombinations 0.28 eV (22%) too high. In rev-vdW-DF2, 29 differences between them of over 0.2 eV (0.87 on average) were 58% off, and 86% had the right sign. So rev-vdW-DF2 missed our pass mark (0.2 eV and 25%, with differences under 50% off and 85% right in sign). RPBE met it. Trends between faces are barely tested. No measured case had a halogen, a precursor or a large ligand, or was on Mo or a silicide.", "In all 26 whole reactions that were checked against tabulated enthalpies (of metal halides, carbonyls and RuO₄), all four methods put the way from the gaseous precursor to the film too far uphill, by a mean 1.6 to 1.9 eV a molecule (47% to 57% of the mean size). Their spread doesn't show this error, and how it's shared among the steps is unknown.", "A random 162 steps were searched again on PET-MAD alone, about three times as hard and from another seed. In rev-vdW-DF2 its top was over 0.1 eV lower (about 14% of a typical barrier) in 24, and that much higher in 11. Only 10 of the lower ones were converged saddles that lead to the products, and those were at most 0.5 eV lower.", "As a test of the program alone, VASP made r²SCAN+rVV10 single points on the same structures for 1099 steps of smaller fragments without spin. Its barriers differed from our DFT code's by a mean 0.004 eV (0.6% of their mean size), and by at most 0.03."], "outcome": "On the lowest proposed path DFT found no saddle, and its start relaxed straight to the products. The top is no stationary point: DFT relaxed it with its reacting coordinates held where PET-MAD's path was highest, and with springs on any other bond within the adsorbate that was about to part.", "top_above_the_reactants_eV": {"rev-vdW-DF2": -0.05, "r²SCAN+rVV10": -0.02, "optB88-vdW": -0.09, "RPBE": -0.04, "range": "0.07 eV, of values near zero (0.07 eV without RPBE)"}, "top_above_the_free_molecule_eV": {"rev-vdW-DF2": -1.77, "r²SCAN+rVV10": -1.92, "optB88-vdW": -1.77, "RPBE": 0.67, "range": "2.59 eV, 169% of their mean size (0.15 eV without RPBE)", "signs": "differ, but only by RPBE's"}, "reaction_energy_eV": {"rev-vdW-DF2": -0.45, "r²SCAN+rVV10": -0.67, "optB88-vdW": -0.47, "RPBE": -0.65, "range": "0.22 eV, 39% of their mean size (0.22 eV without RPBE)", "signs": "agree"}, "rates": {"about": "By transition-state theory, at kT/h over the highest in free energy of the top and the two sides, with no tunnelling, diffusion or count of equivalent paths. Where two fragments meet, a constant is per site, and is to be multiplied by both coverages. The adsorbate's atoms vibrate harmonically on a rigid slab, with imaginary modes and those under 50 cm⁻¹ raised to that, which understates the entropy of what is loosely bound.", "°C": [200, 300, 400], "forward": {"rev-vdW-DF2_zero_point_change_to_the_top_eV": 0.03, "rev-vdW-DF2_prefactor_over_the_top_at_300_°C_per_s": "1.2e+12", "log10_rate_constant_per_s": {"rev-vdW-DF2": [12.3, 12.2, 12.2], "r²SCAN+rVV10": [12.0, 12.0, 12.0], "optB88-vdW": [12.8, 12.7, 12.6], "RPBE": [12.2, 12.2, 12.2], "range": [0.8, 0.7, 0.6], "range_without_RPBE": [0.8, 0.7, 0.6]}}, "backward": {"rev-vdW-DF2_zero_point_change_to_the_top_eV": -0.02, "rev-vdW-DF2_prefactor_over_the_top_at_300_°C_per_s": "1.8e+12", "log10_rate_constant_per_s": {"rev-vdW-DF2": [8.1, 8.8, 9.4], "r²SCAN+rVV10": [5.6, 6.7, 7.6], "optB88-vdW": [8.4, 9.1, 9.6], "RPBE": [6.0, 7.1, 7.9], "range": [2.8, 2.4, 2.0], "range_without_RPBE": [2.8, 2.4, 2.0]}}, "from_the_gas": {"about": "Of an ideal gas that is trapped at every collision, and then either leaves or takes this step, on 15 sites a nm².", "collisions_per_site_and_s_at_10_Pa": [5800.0, 5300.0, 4900.0], "log10_chance_per_collision": {"rev-vdW-DF2": [0.0, 0.0, 0.0], "r²SCAN+rVV10": [0.0, 0.0, 0.0], "optB88-vdW": [0.0, 0.0, 0.0], "RPBE": [-14.1, -12.9, -11.9], "range": [14.1, 12.9, 11.9], "range_without_RPBE": [0.0, 0.0, 0.0]}}}, "in_rev-vdW-DF2": {"apart": {"Zn(C2H5)(acac)*": "Zn to 3 Co; C to 1 Co (×2); O to 1 Co; C to 3 Co; H to 1 Co; O to 2 Co", "Zn(C2H5)*": "Zn to 3 Co", "acac*": "C to 1 Co (×2); O to 2 Co (×2); C to 2 Co"}, "along_the_path": {"top": {"eV_against_the_top_on_the_structures_mesh": 0.0, "parting_Zn1–O14_Å": 2.28, "bonded": "Zn to 3 Co; C to 1 Co (×2); O to 1 Co; C to 2 Co; O to 2 Co"}, "after": {"eV_against_the_top_on_the_structures_mesh": -0.28, "parting_Zn1–O14_Å": 3.6, "bonded": "Zn to 3 Co; C to 1 Co (×2); O to 2 Co (×2); C to 2 Co"}}, "at_the_top": {"bonds_to_the_slab_Å": {"Zn1–Co(s)": [2.5, 2.59, 2.79], "C13–Co(s)": [2.04], "O14–Co(s)": [1.99], "C15–Co(s)": [2.23, 2.32], "C17–Co(s)": [2.03], "O22–Co(s)": [2.06, 2.12]}, "own_bonds_Å": {"Zn1–C2": 1.98, "C2–C5": 1.53, "C9–C13": 1.51, "Zn1–O14": 2.28, "C13–O14": 1.36, "C13–C15": 1.46, "C15–C17": 1.46, "C17–C18": 1.51, "C17–O22": 1.37}, "bader_charge_e": -0.77, "bader_charges_e": {"Zn1": 0.67, "C2": -0.24, "C5": 0.04, "C9": 0.02, "C13": 0.5, "O14": -1.08, "C15": -0.16, "C17": 0.46, "C18": 0.03, "O22": -1.08}, "work_function_eV": {"clean": 5.22, "with_it": 4.55}, "d_band_centre_of_the_bonded_atoms_when_clean_eV": -1.39, "moment_of_the_cell_μB": {"clean": 165.6, "with_it": 164.02}, "largest_move_of_a_slab_atom_Å": 0.13, "wavenumbers_cm-1": "25 46 61 64 72 82 111 120 133 159 177 202 218 224 232 236 250 270 323 350 366 448 465 494 542 610 612 795 819 893 897 926 934 976 990 992 993 1086 1116 1164 1204 1208 1227 1345 1346 1356 1368 1399 1405 1407 1419 1420 1444 1445 2899 2905 2910 2947 2953 2966 2969 2983 3002 3005 3015 3021", "structure_Å": "Zn1 0.00 0.00 2.16; C2 -0.41 -0.27 4.08; H3 -0.45 -1.36 4.22; H4 -1.43 0.12 4.23; C5 0.60 0.39 5.01; H6 0.62 1.48 4.88; H7 1.62 0.02 4.84; H8 0.36 0.19 6.07; C9 2.31 3.79 2.87; H10 3.31 4.25 2.80; H11 1.56 4.54 2.56; H12 2.10 3.54 3.93; C13 2.20 2.54 2.03; O14 0.93 2.06 1.91; C15 3.36 1.67 1.97; H16 4.26 2.13 2.39; C17 3.41 0.21 2.00; C18 4.36 -0.46 2.95; H19 4.52 -1.51 2.66; H20 5.33 0.05 2.99; H21 3.92 -0.46 3.97; O22 2.27 -0.50 1.71; Co(s) 0.11 -1.74 -0.02; Co(s) -1.11 0.41 -0.04; Co(s) 1.38 0.38 0.00; Co(s) 2.73 2.63 0.06; Co(s) 0.20 2.57 0.13; Co(s) 3.95 0.48 0.06; Co(s) 2.65 -1.71 0.10"}}, "notes": ["Whatever has over nine atoms other than H is in a wider cell than the rest. Each energy is taken against its own cell's clean slab.", "In RPBE the reactant lies above the free molecule at this structure, so that method's rates here mean little.", "No barrier was sought between the gas and its adsorbed state.", "In rev-vdW-DF2, optB88-vdW, RPBE the top lies below the reactants or the products, so the barrier is only the rise to the higher of those."], "run_times": ["a search for a fragment's poses with the learned potential PET-MAD (122 atoms): 2,254 s on 16 vCPUs (Intel Xeon).", "a search for a step's saddles with the learned potential PET-MAD, 2 runs (122 atoms): 1,637 to 2,344 s each on 16 vCPUs (AMD EPYC).", "rev-vdW-DF2 search for a saddle and its ends in our DFT code, with the learned potential PET-MAD choosing the steps, 3 runs (122 atoms): 1,761 to 15,319 s each on 16 vCPUs (AMD EPYC, Intel Xeon).", "rev-vdW-DF2 relaxation of a slab in our DFT code (100 atoms): 225 s on 16 vCPUs (AMD EPYC).", "rev-vdW-DF2 single point on a slab in our DFT code, with a search for lower electronic states, 3 runs (100 to 122 atoms): 374 to 685 s each on 16 vCPUs (AMD EPYC, Intel Xeon).", "r²SCAN+rVV10 single point on a slab in our DFT code, with a search for lower electronic states, 2 runs (100 to 122 atoms): 836 to 1,121 s each on 16 vCPUs (AMD EPYC, Intel Xeon).", "optB88-vdW single point on a slab in our DFT code, with a search for lower electronic states, 2 runs (100 to 122 atoms): 289 to 639 s each on 16 vCPUs (AMD EPYC).", "RPBE single point on a slab in our DFT code, with a search for lower electronic states, 2 runs (100 to 122 atoms): 297 to 448 s each on 16 vCPUs (AMD EPYC).", "searches for saddles and their ends with a learned potential, and not DFT (122 atoms): 10 s on one shared H100.", "rev-vdW-DF2 force constants of an adsorbate by finite differences in our DFT code, 4 runs (122 atoms): 1,875 to 2,796 s each on 16 vCPUs (AMD EPYC, Intel Xeon)."]}